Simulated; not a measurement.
{"formula": "HgS", "space_group": "I-43m", "property": "refractive index and optical absorption", "method": {"name": "r²SCAN+rVV10 by independent particles, moved to HSE06's gap, without excitons, local fields, phonons or spin–orbit coupling", "program": "dft", "known_error": "In our tests on 54 crystals with direct gaps over 1.2 eV, it missed the refractive index measured below the gap by 3% on average, while Abbe numbers were about a quarter too high, and absorption near the edge was often only half the measured."}, "notes": ["The onsets share the error of HSE06's gap. In our tests on 150 semiconductors to which it gave 1 to 4 eV, HSE06 missed the measured gap by 0.3 eV on average, and was up to about 1 eV too narrow in ionic ones."], "caution": "Some of these results are doubtful; see the notes after them.", "values": {"refractive_index_at_long_wavelengths": 2.55, "electronic_permittivity": 6.51, "refractive_index_at_589_nm": 2.65, "abbe_number": null, "onset_of_direct_absorption_at_1_per_μm_eV": 1.19, "onset_above_band_gap_eV": 0.11, "onset_of_direct_absorption_at_10_per_μm_eV": 2.22, "direct_absorption_at_589_nm_per_μm": 9.3, "efficiency_of_an_ideal_solar_cell_0.5_μm_thick_by_direct_absorption_percent": 29.0}, "measured": ["Measured on HgS (β, cubic, F-43m): electronic permittivity 11.3.", "Measured on HgS (cinnabar, P3121): refractive index 2.854 (at 589 nm).", "Measured on HgS (phase not stated): refractive index 2.85."], "structure": {"cell": {"a": 8.041}, "sites": [["Hg", "8c", 0.17, 0.17, 0.17], ["S", "8c", 0.3423, 0.3423, 0.3423]], "relaxed_in": "r²SCAN+rVV10", "starting_structure": "a calculated one from the Alexandria database"}, "ground_state": {"method": "r²SCAN+rVV10", "program": "dft", "energy_above_hull_meV_per_atom": 194, "magnetic_order": "none"}, "notes_on_the_results": {"notes": ["Every transition is moved up by 0.63 eV, which makes the least direct gap 1.18 eV, as in HSE06. The band gap in HSE06 is 1.08 eV, and without phonons nothing is absorbed between the two.", "The transition across r²SCAN+rVV10's least direct gap, at Γ, is allowed: its Kane energy 2|p|²/m is 7.95 eV, as a mean over polarisations. That is summed over the 3 transitions within about 0.03 eV of the lowest.", "Up to 8 eV, the mean ε₂, smoothed by 0.1 eV, has peaks of 7.4 at 3.6 eV, 6.5 at 6.1 eV and 6.6 at 7.7 eV.", "Light of 589 nm lies above the direct gap, so the index there is the real part of a complex one, which we haven't tested and which can change fast with the wavelength. The index doesn't rise from 656 nm to 486, where it is 2.68 and 2.65, so it has no Abbe number.", "Sunlight (AM1.5G) offers 44.6 mA/cm² above the band gap of 1.08 eV, of which a film 500 nm thick on a mirror, with no reflection at its front, absorbs 40.1 by direct transitions. With only the radiative loss of a perfect absorber with that gap, a film's efficiency would be 29.0%. That is as uncertain as the absorption near the edge.", "The shift exceeds the gap that it corrects, so the strength of the absorption near the edge is uncertain.", "The remaining notes are on the crystal's structure and ground state.", "The crystal lies 194 meV per atom above another structure of this formula, a measured one (COD 9012082) in space group P3_221.", "In r²SCAN+rVV10, a gap as narrow as this crystal's is often half the real one, or less."]}, "run_times": {"this_property": ["HSE06 single point (8 atoms, 4×4×4 k-mesh): 23 s on 16 vCPUs (Intel Xeon).", "r²SCAN+rVV10 single point with independent-particle optics (8 atoms, 5×5×5 k-mesh, 98 bands, k·p interpolation between the k-points): 25 s on 4 vCPUs (AMD EPYC).", "r²SCAN+rVV10 single point with independent-particle optics (8 atoms, 5×5×5 k-mesh, 1 k-point for the optics, 14 empty bands): 21 s on 4 vCPUs (Intel Xeon).", "Together these used 9.2 vCPU-minutes."]}}